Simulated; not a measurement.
{"formula": "Ba2Au3Ga4Si", "space_group": "P-4m2", "property": "optical response and colour of a metal", "method": {"name": "r²SCAN", "program": "dft", "known_error": "In our tests on 21 metals, its reflectance near 633 nm missed the measured one by 4 percentage points in the median, but by 19 to 28 in copper, TiN and AuAl₂, and in an earlier test by 38 in VN."}, "notes": ["The spectrum is that of independent particles, without local fields or spin–orbit coupling. The free electrons' damping isn't calculated, but taken as 0.1 eV. The transitions between bands are smeared by 0.1 eV, and their lifetimes, which would smooth peaks and dips, are left out.", "A reflectance is a flat surface's at normal incidence, and the colour is that of its mirror reflection in daylight. They and ε are means over polarisations. The film is free-standing and has that mean ε, and the sunlight is AM1.5G. The sphere is far smaller than the wavelength, and a value for a range is a mean over photon energy.", "r²SCAN puts the filled d bands of Au too high, so any transitions from them begin too low, in a true metal by some tenths of an eV.", "The lowest plasmon is taken as the first energy at which ε₁ rises through zero with an ε₂ under 2, or under 5 if that zero is sharp. The strongest peak of energy loss can lie far higher. Over 8 eV ε₁ often grazes zero, so the plasmon can be many eV wide, and another zero could have counted. Its energy hasn't been tested against measurement."], "values": {"unscreened_plasma_energy_of_free_electrons_eV": 4.04, "least_unscreened_plasma_energy_over_polarisations_eV": 2.3, "polarisation_of_plasmon_and_onset": "across c", "lowest_plasmon_eV": 11.49, "interband_onset_eV": null, "reflectance_percent": {"450 nm": 52, "550 nm": 57, "633 nm": 60, "650 nm": 60}, "permittivity_at_633_nm": {"ε1": -6.7, "ε2": 18}, "interband_ε2": {"0.5 eV": 84, "0.75 eV": 62, "1 eV": 35, "1.25 eV": 30, "1.5 eV": 25, "2 eV": 17, "3 eV": 11, "5 eV": 5.5}, "plasmonic_quality_−ε1/ε2_at_633_nm": 0.38, "colour_CIELAB": {"L*": 80, "a*": 0, "b*": 5, "C*": 5}, "sunlight_absorbed_by_an_opaque_piece_percent": 37, "daylight_through_a_10_nm_film_percent": 27, "width_of_hyperbolic_range_eV": 0.0, "absorption_of_a_small_sphere_in_water_um2_per_um3": {"400 to 700 nm": 19, "700 to 1350 nm": 4.9}, "mean_interband_ε2_from_800_to_2500_nm": 44}, "structure": {"cell": {"a": 4.583, "c": 10.701}, "sites": [["Ba", "2g", 0, 0.5, 0.2482], ["Au", "1a", 0, 0, 0], ["Au", "2g", 0, 0.5, 0.6252], ["Ga", "1c", 0.5, 0.5, 0.5], ["Ga", "1d", 0, 0, 0.5], ["Ga", "2g", 0, 0.5, 0.8734], ["Si", "1b", 0.5, 0.5, 0]], "relaxed_in": "r²SCAN", "starting_structure": "a calculated one from the Alexandria database"}, "ground_state": {"method": "r²SCAN", "program": "dft", "energy_above_hull_meV_per_atom": 38, "magnetic_order": "none"}, "notes_on_the_results": {"notes": ["The free electrons' plasma energy is 4.04 eV (4.7 across c and 2.3 along c). The plasmon is given for light polarised across c, where the crystal conducts best. With the transitions between bands, the lowest plasmon lies at 11.49 eV, where that polarisation's ε₁ rises through zero and ε₂, with the free electrons' part, is 1.1.", "For light polarised across c, the ε₂ of the transitions between bands is already over 1 at 0.3 eV, the lowest energy that is looked at, so no onset is given. A clear window, in which it stays under 1 just above the plasmon, is looked for only where the plasmon lies under 5 eV.", "At 633 nm, by axis, ε is −9.3 + 18i across c and −1.4 + 16i along c. Depending on the polarisation, it reflects 64% across c and 52% along c, a contrast of 12 points.", "The absorption of a small sphere of it in water has no strong, clear peak between 0.5 and 5 eV, but rises to 81 μm² per μm³ by 5 eV. The sphere's plasmon needs ε₁ near −3.5 and a small ε₂.", "From 0.3 eV, the lowest energy that is looked at, to 0.69 eV, ε₁ is negative for one polarisation and positive for another, and that is the widest of several such stretches. But to count as hyperbolic it has to be larger in size than ε₂ in both, and no such range is 0.05 eV wide. Within that stretch it comes nearest at 0.40 eV, where ε is −91 + 125i across c and 34 + 79i along c."]}, "run_times": {"this_property": ["r²SCAN single point with independent-particle optics (10 atoms, 256 k-points, 128-point k-mesh for the optics, 143 bands, k·p interpolation between the k-points): 2.2 min on 4 vCPUs (AMD EPYC)."]}}